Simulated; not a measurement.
{"formula": "Co7(HPO4)4(PO4)2", "space_group": "P-1", "property": "magnetic ordering temperature, exchange couplings and magnons", "method": {"name": "r²SCAN+U (U = 2.3 eV on Co) fit to collinear orders' energies, with a classical Monte Carlo", "program": "The DFT code and UppASD 6.0.2", "known_error": "On oxides and fluorides with a U it was mostly too low, and came within a quarter of the measured ordering temperature for 7 of 9 in our first test but only 1 of 11 in a second, where it gave 0.1 to 2 times the measured one, and it was far too high for a ferromagnetic iodide."}, "notes": ["These values belong to the calculated collinear order, which may well not be the real one, and another order would have others.", "The couplings are from the energies of collinear orders, with the relaxed crystal held. 105 runs were made, in cells of up to 82 atoms. The k-meshes have 12 to 36 points.", "The model leaves out anisotropy, which can hold a collinear order against a small gain.", "The Curie–Weiss temperature is much rougher than an ordering temperature, and can have the wrong sign where couplings compete.", "A coupling's neighbours are the number of such pairs that an atom of its first site has, on average.", "With the same couplings, quantum spins S would have mean-field and Curie–Weiss temperatures (S + 1)/S times as large as these classical ones.", "With a U the couplings and magnons may still be too strong. Classical spins order too low, which can hide that in the temperature.", "An element's sites are numbered as they come in the structure.", "The remaining notes are on the crystal's structure and ground state.", "In our tests on oxides, the gap in r²SCAN with a U missed measured ones by 0.5 eV on average, and was about as often too wide as too narrow.", "r²SCAN+U can choose the wrong magnetic order, or give one to a crystal that really has none."], "caution": "Some of these results are doubtful; see the notes after them.", "structure": {"cell": {"a": 6.472, "b": 7.876, "c": 9.513, "alpha": 104.54, "beta": 109.31, "gamma": 101.13}, "sites": [["Co", "1a", 0, 0, 0], ["Co", "2i", 0.0522, 0.7128, 0.5136], ["Co", "2i", 0.2881, 0.8135, 0.2862], ["Co", "2i", 0.3867, 0.4594, 0.1098], ["H", "2i", 0.1789, 0.8742, 0.8089], ["H", "2i", 0.371, 0.4201, 0.5619], ["P", "2i", 0.0843, 0.5799, 0.827], ["P", "2i", 0.2262, 0.1445, 0.7794], ["P", "2i", 0.4115, 0.2316, 0.3722], ["O", "2i", 0.0158, 0.1701, 0.6635], ["O", "2i", 0.0522, 0.5435, 0.653], ["O", "2i", 0.1075, 0.7835, 0.9038], ["O", "2i", 0.1264, 0.543, 0.1658], ["O", "2i", 0.207, 0.9323, 0.727], ["O", "2i", 0.2249, 0.1868, 0.9466], ["O", "2i", 0.2585, 0.0509, 0.2388], ["O", "2i", 0.274, 0.2961, 0.4768], ["O", "2i", 0.3025, 0.5355, 0.9119], ["O", "2i", 0.3794, 0.7966, 0.5109], ["O", "2i", 0.4492, 0.2435, 0.7732], ["O", "2i", 0.4795, 0.3855, 0.3121]], "relaxed_in": "r²SCAN+U (U = 2.3 eV on Co)", "starting_structure": "a measured one from the Crystallography Open Database"}, "values": {"neel_temperature_K": null, "mean_field_temperature_K": null, "curie_weiss_temperature_K": -2.2, "model_keeps_the_order": false, "magnon_bandwidth_meV": null, "mean_spins_with_what_they_induce_μB": {"Co1": 3.0, "Co2": 3.0, "Co3": 3.0, "Co4": 3.0}, "chief_couplings": [{"pair": "Co4–Co4", "distance_Å": 3.04, "neighbours": 1, "spins": "parallel", "J_meV": 4.1}, {"pair": "Co4–Co4", "distance_Å": 6.47, "neighbours": 2, "spins": "opposed", "J_meV": -0.53}, {"pair": "Co3–Co4", "distance_Å": 3.17, "neighbours": 1, "spins": "parallel", "J_meV": 2.52}, {"pair": "Co3–Co4", "distance_Å": 4.39, "neighbours": 1, "spins": "opposed", "J_meV": -0.02}, {"pair": "Co3–Co4", "distance_Å": 5.12, "neighbours": 1, "spins": "parallel", "J_meV": 0.03}, {"pair": "Co3–Co4", "distance_Å": 5.43, "neighbours": 1, "spins": "opposed", "J_meV": -0.54}, {"pair": "Co3–Co4", "distance_Å": 5.73, "neighbours": 1, "spins": "opposed", "J_meV": -0.06}, {"pair": "Co3–Co4", "distance_Å": 6.48, "neighbours": 1, "spins": "opposed", "J_meV": -0.43}, {"pair": "Co2–Co3", "distance_Å": 3.2, "neighbours": 1, "spins": "opposed", "J_meV": 0.21}, {"pair": "Co2–Co3", "distance_Å": 4.55, "neighbours": 1, "spins": "opposed", "J_meV": -0.31}, {"pair": "Co2–Co3", "distance_Å": 4.98, "neighbours": 1, "spins": "parallel", "J_meV": 0.02}, {"pair": "Co2–Co3", "distance_Å": 5.01, "neighbours": 1, "spins": "parallel", "J_meV": 0.07}, {"pair": "Co2–Co3", "distance_Å": 5.37, "neighbours": 1, "spins": "opposed", "J_meV": -0.05}, {"pair": "Co2–Co3", "distance_Å": 6.79, "neighbours": 1, "spins": "parallel", "J_meV": 0.0}, {"pair": "Co2–Co3", "distance_Å": 7.03, "neighbours": 1, "spins": "parallel", "J_meV": -0.02}, {"pair": "Co2–Co2", "distance_Å": 3.22, "neighbours": 1, "spins": "parallel", "J_meV": 0.45}, {"pair": "Co2–Co2", "distance_Å": 4.76, "neighbours": 1, "spins": "opposed", "J_meV": -0.06}, {"pair": "Co2–Co2", "distance_Å": 6.47, "neighbours": 2, "spins": "opposed", "J_meV": -0.47}, {"pair": "Co1–Co3", "distance_Å": 3.57, "neighbours": 2, "spins": "opposed", "J_meV": -0.37}, {"pair": "Co1–Co3", "distance_Å": 5.93, "neighbours": 2, "spins": "parallel", "J_meV": -0.07}, {"pair": "Co1–Co3", "distance_Å": 6.2, "neighbours": 2, "spins": "parallel", "J_meV": -0.45}, {"pair": "Co1–Co3", "distance_Å": 6.42, "neighbours": 2, "spins": "opposed", "J_meV": -0.2}, {"pair": "Co1–Co4", "distance_Å": 3.65, "neighbours": 2, "spins": "parallel", "J_meV": 0.33}, {"pair": "Co1–Co4", "distance_Å": 5.49, "neighbours": 2, "spins": "opposed", "J_meV": -0.08}, {"pair": "Co1–Co4", "distance_Å": 5.78, "neighbours": 2, "spins": "parallel", "J_meV": 0.06}, {"pair": "Co1–Co4", "distance_Å": 6.03, "neighbours": 2, "spins": "opposed", "J_meV": 0.06}, {"pair": "Co3–Co3", "distance_Å": 4.03, "neighbours": 1, "spins": "parallel", "J_meV": -0.04}, {"pair": "Co3–Co3", "distance_Å": 6.47, "neighbours": 2, "spins": "opposed", "J_meV": -0.13}, {"pair": "Co2–Co4", "distance_Å": 4.38, "neighbours": 1, "spins": "parallel", "J_meV": -0.01}, {"pair": "Co2–Co4", "distance_Å": 4.86, "neighbours": 1, "spins": "parallel", "J_meV": 0.02}, {"pair": "Co2–Co4", "distance_Å": 5.17, "neighbours": 1, "spins": "opposed", "J_meV": 0.02}, {"pair": "Co2–Co4", "distance_Å": 5.33, "neighbours": 1, "spins": "parallel", "J_meV": -0.69}, {"pair": "Co2–Co4", "distance_Å": 5.52, "neighbours": 1, "spins": "opposed", "J_meV": -0.69}, {"pair": "Co2–Co4", "distance_Å": 6.25, "neighbours": 1, "spins": "opposed", "J_meV": -0.03}, {"pair": "Co2–Co4", "distance_Å": 6.33, "neighbours": 1, "spins": "parallel", "J_meV": -0.24}, {"pair": "Co2–Co4", "distance_Å": 6.45, "neighbours": 1, "spins": "opposed", "J_meV": -0.62}, {"pair": "Co1–Co2", "distance_Å": 4.77, "neighbours": 2, "spins": "opposed", "J_meV": 0.03}, {"pair": "Co1–Co2", "distance_Å": 5.82, "neighbours": 2, "spins": "parallel", "J_meV": 0.03}, {"pair": "Co1–Co2", "distance_Å": 5.9, "neighbours": 2, "spins": "parallel", "J_meV": -0.19}, {"pair": "Co1–Co2", "distance_Å": 6.32, "neighbours": 2, "spins": "opposed", "J_meV": -0.39}, {"pair": "Co1–Co1", "distance_Å": 6.47, "neighbours": 2, "spins": "opposed", "J_meV": -0.02}]}, "ground_state": {"method": "r²SCAN+U", "program": "dft", "energy_above_hull_meV_per_atom": 0, "magnetic_order": "antiferromagnetic"}, "notes_on_the_results": {"notes": ["They are fitted to E = −Σ J e·e over pairs of unit vectors, so a positive J favours parallel spins. There are 55 couplings, out to 7.5 Å, which take in those of longer bonds. Of the couplings, 14 are too small to tell from none, and taken as none. The fit has no separate term for one bond within that reach, at 7.28 Å, so its coupling is either missing or taken in by others. The fit misses the energies by 0.00 meV per spin, where those energies span 4.7 meV per spin.", "All of one atom's couplings add up to: Co1 +1.35, Co2 +2.28, Co3 +4.10, Co4 +9.59 meV. In such a sum each counts as positive where it favours this order. In the model, parallel spins lie 2.7 meV per spin above this order, with the structure held.", "Cooled in UppASD, the model ends in a spiral or canted state, 0.11 meV per spin below this order. That gain is 4.4% of the cooled state's energy. In that state the Co2–Co4 pairs at 5.33 Å that are parallel in this order have a mean cosine of −0.92, and the Co1–Co3 pairs at 6.20 Å that are parallel in this order have a mean cosine of −0.86.", "In a classical Monte Carlo (UppASD) the cooled state orders at 9.4 K, against 28 K in mean field. Since that state isn't the collinear order that was calculated, neither of its temperatures is given as a value."]}, "run_times": {"this_property": ["r²SCAN+U single point, 105 runs (spin-polarised): from 18 s (82 atoms, 12 k-points) to 96 s (82 atoms, 18 k-points) on 16 vCPUs (AMD EPYC), summing to 67 min.", "UppASD, classical Heisenberg Monte Carlo temperature scan with the model's ground state (14 spins and 154 couplings per cell, supercells of some thousands of spins): 89 s on 16 vCPUs (AMD EPYC).", "Together these used 18 vCPU-hours."]}}